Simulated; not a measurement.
{"series": "exchange with a surface group, as the site's atoms change (reaction: NH₃(g) + CH₃* → NH₂* + CH₄(g); crystal: GaN; face: (0001); cover of the other sites: H; other atom's group: H)", "what_changes": "the site's atoms", "about": "These values are gathered from the members' own records, and the series may have further members that aren't given here. A pair of members is compared in the methods that have both. The methods disagree on it if two put it in opposite orders, each by more than any stated margin, and it's otherwise too close to tell if one is within that margin. Signs are counted likewise. A percentage is null where the mean size is within the margin. Agreement between methods doesn't show that they're right.", "quantities": [{"quantity": "the barrier from the lowest earlier minimum on the surface to the saddle, in eV", "methods_and_checks": ["Plane-wave PAW DFT on slabs in the DFT code, with no zero-point terms. A learned potential proposed the structures, r²SCAN+rVV10 converged them, and any other method is a single point on those. This sort of step hasn't been checked against measurements. Where 17 of our saddles' energies from the gas were set against experiments, mostly for small molecules on silicon and metals, r²SCAN+rVV10 was off by 0.38 eV on average (70% of their mean size), and too low in 16. On the same structures the error was 0.30 eV (55%) in rev-vdW-DF2, 0.28 eV (51%) in RPBE. RPBE has no dispersion term, so can put a state that dispersion binds, as it does a large adsorbed molecule, far too high. The methods' agreement is therefore also counted without it."], "members": [{"member": "at a surface Al atom next to Ga, with one top atom in four uncovered", "r²SCAN+rVV10": 1.21, "HSE06-D3(BJ)": 1.28, "rev-vdW-DF2": 1.18, "RPBE": 1.23, "ωB97M-V": 1.39}, {"member": "at a surface B atom next to Ga, with one top atom in four uncovered", "r²SCAN+rVV10": 1.95, "HSE06-D3(BJ)": 2.05, "rev-vdW-DF2": 1.85, "RPBE": 1.85, "ωB97M-V": 2.14}, {"member": "at a surface Ga atom, with one top atom in four uncovered", "note": "Its own record lists a doubt.", "r²SCAN+rVV10": 1.5, "HSE06-D3(BJ)": 1.57, "rev-vdW-DF2": 1.45, "RPBE": 1.49, "ωB97M-V": 1.68}, {"member": "at a surface In atom next to Ga, with one top atom in four uncovered", "r²SCAN+rVV10": 1.46, "HSE06-D3(BJ)": 1.55, "rev-vdW-DF2": 1.43, "RPBE": 1.48, "ωB97M-V": 1.66}, {"member": "at a surface Sc atom next to Ga, with one top atom in four uncovered", "r²SCAN+rVV10": 0.38, "HSE06-D3(BJ)": 0.48, "rev-vdW-DF2": 0.35, "RPBE": 0.4, "ωB97M-V": 0.62}], "agreement": {"margin": 0.03, "all methods but RPBE": {"on_each_member's_sign": {"agree": 5, "disagree": 0}, "on_each_pair's_order": {"agree": 9, "disagree": 0, "too_close_to_tell": 1}}, "all methods": {"on_each_member's_sign": {"agree": 5, "disagree": 0}, "on_each_pair's_order": {"agree": 9, "disagree": 0, "too_close_to_tell": 1}}, "HSE06-D3(BJ) against r²SCAN+rVV10": {"on_each_member's_sign": {"agree": 5, "disagree": 0}, "on_each_pair's_order": {"agree": 9, "disagree": 0, "too_close_to_tell": 1}, "mean_difference": 0.086, "mean_absolute_difference_as_percent_of_the_mean_size": 6.6, "mean_absolute_difference_in_changes_between_members_as_percent_of_their_mean_size": 2.6}, "rev-vdW-DF2 against r²SCAN+rVV10": {"on_each_member's_sign": {"agree": 5, "disagree": 0}, "on_each_pair's_order": {"agree": 9, "disagree": 0, "too_close_to_tell": 1}, "mean_difference": -0.048, "mean_absolute_difference_as_percent_of_the_mean_size": 3.7, "mean_absolute_difference_in_changes_between_members_as_percent_of_their_mean_size": 4.7}, "ωB97M-V against r²SCAN+rVV10": {"on_each_member's_sign": {"agree": 5, "disagree": 0}, "on_each_pair's_order": {"agree": 9, "disagree": 0, "too_close_to_tell": 1}, "mean_difference": 0.198, "mean_absolute_difference_as_percent_of_the_mean_size": 15.2, "mean_absolute_difference_in_changes_between_members_as_percent_of_their_mean_size": 4.1}, "RPBE against r²SCAN+rVV10": {"on_each_member's_sign": {"agree": 5, "disagree": 0}, "on_each_pair's_order": {"agree": 9, "disagree": 0, "too_close_to_tell": 1}, "mean_difference": -0.01, "mean_absolute_difference_as_percent_of_the_mean_size": 2.6, "mean_absolute_difference_in_changes_between_members_as_percent_of_their_mean_size": 7.9}}}, {"quantity": "the largest rise on the whole way from the reactants to the products, any desorption included, in eV", "methods_and_checks": ["Plane-wave PAW DFT on slabs in the DFT code, with no zero-point terms. A learned potential proposed the structures, r²SCAN+rVV10 converged them, and any other method is a single point on those. This sort of step hasn't been checked against measurements. Where 17 of our saddles' energies from the gas were set against experiments, mostly for small molecules on silicon and metals, r²SCAN+rVV10 was off by 0.38 eV on average (70% of their mean size), and too low in 16. On the same structures the error was 0.30 eV (55%) in rev-vdW-DF2, 0.28 eV (51%) in RPBE. RPBE has no dispersion term, so can put a state that dispersion binds, as it does a large adsorbed molecule, far too high. The methods' agreement is therefore also counted without it."], "members": [{"member": "at a surface Al atom next to Ga, with one top atom in four uncovered", "r²SCAN+rVV10": 1.21, "HSE06-D3(BJ)": 1.28, "rev-vdW-DF2": 1.18, "RPBE": 1.23, "ωB97M-V": 1.39}, {"member": "at a surface B atom next to Ga, with one top atom in four uncovered", "r²SCAN+rVV10": 1.95, "HSE06-D3(BJ)": 2.05, "rev-vdW-DF2": 1.85, "RPBE": 1.85, "ωB97M-V": 2.14}, {"member": "at a surface Ga atom, with one top atom in four uncovered", "note": "Its own record lists a doubt.", "r²SCAN+rVV10": 1.5, "HSE06-D3(BJ)": 1.57, "rev-vdW-DF2": 1.45, "RPBE": 1.49, "ωB97M-V": 1.68}, {"member": "at a surface In atom next to Ga, with one top atom in four uncovered", "r²SCAN+rVV10": 1.46, "HSE06-D3(BJ)": 1.55, "rev-vdW-DF2": 1.43, "RPBE": 1.48, "ωB97M-V": 1.66}, {"member": "at a surface Sc atom next to Ga, with one top atom in four uncovered", "r²SCAN+rVV10": 0.38, "HSE06-D3(BJ)": 0.48, "rev-vdW-DF2": 0.35, "RPBE": 0.4, "ωB97M-V": 0.62}], "agreement": {"margin": 0.03, "all methods but RPBE": {"on_each_member's_sign": {"agree": 5, "disagree": 0}, "on_each_pair's_order": {"agree": 9, "disagree": 0, "too_close_to_tell": 1}}, "all methods": {"on_each_member's_sign": {"agree": 5, "disagree": 0}, "on_each_pair's_order": {"agree": 9, "disagree": 0, "too_close_to_tell": 1}}, "HSE06-D3(BJ) against r²SCAN+rVV10": {"on_each_member's_sign": {"agree": 5, "disagree": 0}, "on_each_pair's_order": {"agree": 9, "disagree": 0, "too_close_to_tell": 1}, "mean_difference": 0.086, "mean_absolute_difference_as_percent_of_the_mean_size": 6.6, "mean_absolute_difference_in_changes_between_members_as_percent_of_their_mean_size": 2.6}, "rev-vdW-DF2 against r²SCAN+rVV10": {"on_each_member's_sign": {"agree": 5, "disagree": 0}, "on_each_pair's_order": {"agree": 9, "disagree": 0, "too_close_to_tell": 1}, "mean_difference": -0.048, "mean_absolute_difference_as_percent_of_the_mean_size": 3.7, "mean_absolute_difference_in_changes_between_members_as_percent_of_their_mean_size": 4.7}, "ωB97M-V against r²SCAN+rVV10": {"on_each_member's_sign": {"agree": 5, "disagree": 0}, "on_each_pair's_order": {"agree": 9, "disagree": 0, "too_close_to_tell": 1}, "mean_difference": 0.198, "mean_absolute_difference_as_percent_of_the_mean_size": 15.2, "mean_absolute_difference_in_changes_between_members_as_percent_of_their_mean_size": 4.1}, "RPBE against r²SCAN+rVV10": {"on_each_member's_sign": {"agree": 5, "disagree": 0}, "on_each_pair's_order": {"agree": 9, "disagree": 0, "too_close_to_tell": 1}, "mean_difference": -0.01, "mean_absolute_difference_as_percent_of_the_mean_size": 2.6, "mean_absolute_difference_in_changes_between_members_as_percent_of_their_mean_size": 7.9}}}, {"quantity": "the saddle's energy from the gas, in eV", "methods_and_checks": ["Plane-wave PAW DFT on slabs in the DFT code, with no zero-point terms. A learned potential proposed the structures, r²SCAN+rVV10 converged them, and any other method is a single point on those. This sort of step hasn't been checked against measurements. Where 17 of our saddles' energies from the gas were set against experiments, mostly for small molecules on silicon and metals, r²SCAN+rVV10 was off by 0.38 eV on average (70% of their mean size), and too low in 16. On the same structures the error was 0.30 eV (55%) in rev-vdW-DF2, 0.28 eV (51%) in RPBE. RPBE has no dispersion term, so can put a state that dispersion binds, as it does a large adsorbed molecule, far too high. The methods' agreement is therefore also counted without it."], "members": [{"member": "at a surface Al atom next to Ga, with one top atom in four uncovered", "r²SCAN+rVV10": -0.79, "HSE06-D3(BJ)": -0.71, "rev-vdW-DF2": -0.59, "RPBE": 0.06, "ωB97M-V": -0.62}, {"member": "at a surface B atom next to Ga, with one top atom in four uncovered", "r²SCAN+rVV10": 0.01, "HSE06-D3(BJ)": 0.13, "rev-vdW-DF2": 0.14, "RPBE": 0.73, "ωB97M-V": 0.18}, {"member": "at a surface Ga atom, with one top atom in four uncovered", "note": "Its own record lists a doubt.", "r²SCAN+rVV10": -0.47, "HSE06-D3(BJ)": -0.38, "rev-vdW-DF2": -0.28, "RPBE": 0.36, "ωB97M-V": -0.29}, {"member": "at a surface In atom next to Ga, with one top atom in four uncovered", "r²SCAN+rVV10": -0.46, "HSE06-D3(BJ)": -0.36, "rev-vdW-DF2": -0.25, "RPBE": 0.4, "ωB97M-V": -0.27}, {"member": "at a surface Sc atom next to Ga, with one top atom in four uncovered", "r²SCAN+rVV10": -1.66, "HSE06-D3(BJ)": -1.56, "rev-vdW-DF2": -1.47, "RPBE": -0.83, "ωB97M-V": -1.43}], "agreement": {"margin": 0.03, "all methods but RPBE": {"on_each_member's_sign": {"agree": 4, "disagree": 0, "too_close_to_tell": 1}, "on_each_pair's_order": {"agree": 9, "disagree": 0, "too_close_to_tell": 1}}, "all methods": {"on_each_member's_sign": {"agree": 1, "disagree": 3, "too_close_to_tell": 1}, "on_each_pair's_order": {"agree": 9, "disagree": 0, "too_close_to_tell": 1}}, "HSE06-D3(BJ) against r²SCAN+rVV10": {"on_each_member's_sign": {"agree": 4, "disagree": 0, "too_close_to_tell": 1}, "on_each_pair's_order": {"agree": 9, "disagree": 0, "too_close_to_tell": 1}, "mean_difference": 0.098, "mean_absolute_difference_as_percent_of_the_mean_size": 14.5, "mean_absolute_difference_in_changes_between_members_as_percent_of_their_mean_size": 2.5}, "rev-vdW-DF2 against r²SCAN+rVV10": {"on_each_member's_sign": {"agree": 4, "disagree": 0, "too_close_to_tell": 1}, "on_each_pair's_order": {"agree": 9, "disagree": 0, "too_close_to_tell": 1}, "mean_difference": 0.184, "mean_absolute_difference_as_percent_of_the_mean_size": 27.1, "mean_absolute_difference_in_changes_between_members_as_percent_of_their_mean_size": 4.6}, "ωB97M-V against r²SCAN+rVV10": {"on_each_member's_sign": {"agree": 4, "disagree": 0, "too_close_to_tell": 1}, "on_each_pair's_order": {"agree": 9, "disagree": 0, "too_close_to_tell": 1}, "mean_difference": 0.188, "mean_absolute_difference_as_percent_of_the_mean_size": 27.7, "mean_absolute_difference_in_changes_between_members_as_percent_of_their_mean_size": 3.8}, "RPBE against r²SCAN+rVV10": {"on_each_member's_sign": {"agree": 1, "disagree": 3, "too_close_to_tell": 1}, "on_each_pair's_order": {"agree": 9, "disagree": 0, "too_close_to_tell": 1}, "mean_difference": 0.818, "mean_absolute_difference_as_percent_of_the_mean_size": 120.6, "mean_absolute_difference_in_changes_between_members_as_percent_of_their_mean_size": 8.2}}}, {"quantity": "the adsorption energy, in eV", "methods_and_checks": ["Plane-wave PAW DFT on slabs in the DFT code, with no zero-point terms. A learned potential proposed the structures, r²SCAN+rVV10 converged them, and any other method is a single point on those. This sort of step hasn't been checked against measurements. Where 17 of our saddles' energies from the gas were set against experiments, mostly for small molecules on silicon and metals, r²SCAN+rVV10 was off by 0.38 eV on average (70% of their mean size), and too low in 16. On the same structures the error was 0.30 eV (55%) in rev-vdW-DF2, 0.28 eV (51%) in RPBE. RPBE has no dispersion term, so can put a state that dispersion binds, as it does a large adsorbed molecule, far too high. The methods' agreement is therefore also counted without it."], "members": [{"member": "at a surface Al atom next to Ga, with one top atom in four uncovered", "r²SCAN+rVV10": -2.01, "HSE06-D3(BJ)": -1.99, "rev-vdW-DF2": -1.77, "RPBE": -1.18, "ωB97M-V": -2.02}, {"member": "at a surface B atom next to Ga, with one top atom in four uncovered", "r²SCAN+rVV10": -1.94, "HSE06-D3(BJ)": -1.92, "rev-vdW-DF2": -1.71, "RPBE": -1.12, "ωB97M-V": -1.95}, {"member": "at a surface Ga atom, with one top atom in four uncovered", "note": "Its own record lists a doubt.", "r²SCAN+rVV10": -1.97, "HSE06-D3(BJ)": -1.95, "rev-vdW-DF2": -1.73, "RPBE": -1.13, "ωB97M-V": -1.98}, {"member": "at a surface In atom next to Ga, with one top atom in four uncovered", "r²SCAN+rVV10": -1.92, "HSE06-D3(BJ)": -1.91, "rev-vdW-DF2": -1.68, "RPBE": -1.08, "ωB97M-V": -1.93}, {"member": "at a surface Sc atom next to Ga, with one top atom in four uncovered", "r²SCAN+rVV10": -2.05, "HSE06-D3(BJ)": -2.03, "rev-vdW-DF2": -1.82, "RPBE": -1.23, "ωB97M-V": -2.05}], "agreement": {"margin": 0.03, "all methods but RPBE": {"on_each_member's_sign": {"agree": 5, "disagree": 0}, "on_each_pair's_order": {"agree": 7, "disagree": 0, "too_close_to_tell": 3}}, "all methods": {"on_each_member's_sign": {"agree": 5, "disagree": 0}, "on_each_pair's_order": {"agree": 7, "disagree": 0, "too_close_to_tell": 3}}, "HSE06-D3(BJ) against r²SCAN+rVV10": {"on_each_member's_sign": {"agree": 5, "disagree": 0}, "on_each_pair's_order": {"agree": 8, "disagree": 0, "too_close_to_tell": 2}, "mean_difference": 0.018, "mean_absolute_difference_as_percent_of_the_mean_size": 0.9, "mean_absolute_difference_in_changes_between_members_as_percent_of_their_mean_size": 6.1}, "rev-vdW-DF2 against r²SCAN+rVV10": {"on_each_member's_sign": {"agree": 5, "disagree": 0}, "on_each_pair's_order": {"agree": 8, "disagree": 0, "too_close_to_tell": 2}, "mean_difference": 0.236, "mean_absolute_difference_as_percent_of_the_mean_size": 11.9, "mean_absolute_difference_in_changes_between_members_as_percent_of_their_mean_size": 9.1}, "ωB97M-V against r²SCAN+rVV10": {"on_each_member's_sign": {"agree": 5, "disagree": 0}, "on_each_pair's_order": {"agree": 7, "disagree": 0, "too_close_to_tell": 3}, "mean_difference": -0.008, "mean_absolute_difference_as_percent_of_the_mean_size": 0.4, "mean_absolute_difference_in_changes_between_members_as_percent_of_their_mean_size": 6.1}, "RPBE against r²SCAN+rVV10": {"on_each_member's_sign": {"agree": 5, "disagree": 0}, "on_each_pair's_order": {"agree": 8, "disagree": 0, "too_close_to_tell": 2}, "mean_difference": 0.83, "mean_absolute_difference_as_percent_of_the_mean_size": 42.0, "mean_absolute_difference_in_changes_between_members_as_percent_of_their_mean_size": 18.2}}}, {"quantity": "the reaction energy, in eV", "methods_and_checks": ["Plane-wave PAW DFT on slabs in the DFT code, with no zero-point terms. A learned potential proposed the structures, r²SCAN+rVV10 converged them, and any other method is a single point on those. This sort of step hasn't been checked against measurements. Where 17 of our saddles' energies from the gas were set against experiments, mostly for small molecules on silicon and metals, r²SCAN+rVV10 was off by 0.38 eV on average (70% of their mean size), and too low in 16. On the same structures the error was 0.30 eV (55%) in rev-vdW-DF2, 0.28 eV (51%) in RPBE. RPBE has no dispersion term, so can put a state that dispersion binds, as it does a large adsorbed molecule, far too high. The methods' agreement is therefore also counted without it."], "members": [{"member": "at a surface Al atom next to Ga, with one top atom in four uncovered", "r²SCAN+rVV10": -1.13, "HSE06-D3(BJ)": -1.04, "rev-vdW-DF2": -1.06, "RPBE": -0.96, "ωB97M-V": -1.07}, {"member": "at a surface B atom next to Ga, with one top atom in four uncovered", "r²SCAN+rVV10": -0.96, "HSE06-D3(BJ)": -0.86, "rev-vdW-DF2": -0.88, "RPBE": -1.05, "ωB97M-V": -0.96}, {"member": "at a surface Ga atom, with one top atom in four uncovered", "note": "Its own record lists a doubt.", "r²SCAN+rVV10": -0.75, "HSE06-D3(BJ)": -0.67, "rev-vdW-DF2": -0.7, "RPBE": -0.61, "ωB97M-V": -0.68}, {"member": "at a surface In atom next to Ga, with one top atom in four uncovered", "r²SCAN+rVV10": -0.93, "HSE06-D3(BJ)": -0.82, "rev-vdW-DF2": -0.82, "RPBE": -0.65, "ωB97M-V": -0.84}, {"member": "at a surface Sc atom next to Ga, with one top atom in four uncovered", "r²SCAN+rVV10": -2.3, "HSE06-D3(BJ)": -2.17, "rev-vdW-DF2": -2.18, "RPBE": -2.03, "ωB97M-V": -2.22}], "agreement": {"margin": 0.03, "all methods but RPBE": {"on_each_member's_sign": {"agree": 5, "disagree": 0}, "on_each_pair's_order": {"agree": 9, "disagree": 0, "too_close_to_tell": 1}}, "all methods": {"on_each_member's_sign": {"agree": 5, "disagree": 0}, "on_each_pair's_order": {"agree": 8, "disagree": 1, "too_close_to_tell": 1}}, "HSE06-D3(BJ) against r²SCAN+rVV10": {"on_each_member's_sign": {"agree": 5, "disagree": 0}, "on_each_pair's_order": {"agree": 9, "disagree": 0, "too_close_to_tell": 1}, "mean_difference": 0.102, "mean_absolute_difference_as_percent_of_the_mean_size": 8.4, "mean_absolute_difference_in_changes_between_members_as_percent_of_their_mean_size": 3.6}, "rev-vdW-DF2 against r²SCAN+rVV10": {"on_each_member's_sign": {"agree": 5, "disagree": 0}, "on_each_pair's_order": {"agree": 9, "disagree": 0, "too_close_to_tell": 1}, "mean_difference": 0.086, "mean_absolute_difference_as_percent_of_the_mean_size": 7.1, "mean_absolute_difference_in_changes_between_members_as_percent_of_their_mean_size": 5.5}, "ωB97M-V against r²SCAN+rVV10": {"on_each_member's_sign": {"agree": 5, "disagree": 0}, "on_each_pair's_order": {"agree": 9, "disagree": 0, "too_close_to_tell": 1}, "mean_difference": 0.06, "mean_absolute_difference_as_percent_of_the_mean_size": 4.9, "mean_absolute_difference_in_changes_between_members_as_percent_of_their_mean_size": 6.1}, "RPBE against r²SCAN+rVV10": {"on_each_member's_sign": {"agree": 5, "disagree": 0}, "on_each_pair's_order": {"agree": 8, "disagree": 1, "too_close_to_tell": 1}, "mean_difference": 0.154, "mean_absolute_difference_as_percent_of_the_mean_size": 15.7, "mean_absolute_difference_in_changes_between_members_as_percent_of_their_mean_size": 26.4}}}]}